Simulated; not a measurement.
{"formula": "Y2RuRh3Si4", "space_group": "P-4m2", "property": "Mössbauer parameters", "of": {"nucleus": "99Ru"}, "method": {"name": "r²SCAN", "program": "dft", "known_error": "In our tests its isomer shifts missed 11 measured ones by 0.06 mm/s on average, of a range of 1.9."}, "notes": ["The parameters are for atoms at rest. Velocities are for the γ ray of 89.4 keV. The coupling is eQVzz, for the excited level's tabulated quadrupole moment Q of +231 mb (Stone, IAEA, INDC(NDS)-0833, 2021).", "The isomer shift is against Ru metal, from the density at the nucleus by a straight line that is fitted to the measured shifts of 11 sites. Four of those are complex ions, which we calculated in salts of our own choice. We haven't compared this nucleus's calculated couplings with measured ones."], "caution": "Some of these results are doubtful; see the notes after them.", "structure": {"cell": {"a": 4.074, "c": 9.846}, "sites": [["Y", "2g", 0, 0.5, 0.2462], ["Ru", "1a", 0, 0, 0], ["Rh", "1b", 0.5, 0.5, 0], ["Rh", "1c", 0.5, 0.5, 0.5], ["Rh", "1d", 0, 0, 0.5], ["Si", "2g", 0, 0.5, 0.6268], ["Si", "2g", 0, 0.5, 0.878]], "relaxed_in": "r²SCAN", "starting_structure": "a guess, made by putting other elements into another crystal's structure, and relaxing or resizing it with learned potentials"}, "values": {"sites": {"Ru": {"isomer_shift_mm_per_s": -0.29, "quadrupole_coupling_mm_per_s": 0.14, "Vzz_1e21_V_per_m2": 1.79, "asymmetry": 0, "Vzz_axis": "along c"}}}, "ground_state": {"method": "r²SCAN", "program": "dft", "energy_above_hull_meV_per_atom": 2, "magnetic_order": "none"}, "notes_on_the_results": {"notes": ["At Ru, a coarser mesh of k-points changes the quadrupole coupling by 0.01 mm/s.", "By Löwdin's projections, Ru's d orbitals hold 7.56 electrons, and dxy + dx²−y² − (dxz + dyz)/2 − dz² is −0.14, with z along the axis of Vzz. These counts move charge from anions to cations, so they compare only between sites with like neighbours, and to about 0.03 electron. A positive imbalance makes Vzz more positive, but uneven p orbitals, which aren't counted, often outweigh it."]}, "run_times": {"this_property": ["r²SCAN single point with electric field gradients (10 atoms, 2,352 k-points): 22 s on 16 vCPUs (AMD EPYC).", "r²SCAN single point with electric field gradients (10 atoms, 1,152 k-points): 52 s on 4 vCPUs (AMD EPYC).", "r²SCAN single point (10 atoms, 576 k-points): 30 s on 4 vCPUs (AMD EPYC).", "Together these used 11 vCPU-minutes."]}}